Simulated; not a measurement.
{"formula": "Zr4CoNiBi2", "space_group": "Pm", "property": "magnetic ground state among collinear orders", "method": {"name": "r²SCAN", "program": "dft", "known_error": "On metals of V to Ni other than oxides and halides in our tests, it told rightly whether a magnet has a net moment or is an antiferromagnet in 82 of 96, made strong magnets' net moments 14% too large on average, and gave moments to 13 of 22 that have no magnetic order. Its competing phases and elements may have used any of our builds. Put on one zero, their energies agreed within 0.13 meV per atom in nine of ten, but about one magnetic run in fifty ended in another state."}, "notes": ["The moments are spins alone, and a site's is that within a sphere whose radius is about 0.4 of its atom's shortest bond.", "A label such as Zr1 counts that element's sites, in the structure's order.", "The values with spin–orbit coupling rest on a further run, with no atom moved and the spins started along c. All the others leave it out.", "r²SCAN puts the magnetic metals Cr, Fe and Co too low in energy beside many of their compounds, so one that has been made can seem unstable, most of all where that element is among its competing phases.", "Plain r²SCAN's moments in the antiferromagnetic metals that we tested were about right where the measured ones are large, but 1 to 2 μB too high where those are about 2 μB or less. Plain r²SCAN also gives moments, small or large, to many metals that have no magnetic order."], "caution": "Some of these results are doubtful; see the notes after them.", "values": {"magnetic_order": "antiferromagnetic", "kind_of_order_is_decided_in_this_method": true, "net_moment_μB_per_formula_unit": 0.0, "site_moments_μB": {"Zr1": [0.13, -0.13], "Co": [1.25, -1.25]}, "with_spin_orbit": {"sizes_of_spin_moments_μB": {"Co": 1.24}}, "without_it_on_the_same_k_points": {"sizes_of_spin_moments_μB": {"Co": 1.25}}, "list_of_orders": [{"order": "the ground state's order (spins opposed in all of the Co–Co pairs at 3.82 Å, all at 5.80 Å and none at 7.87 Å)", "energy_meV_per_magnetic_atom": -44}, {"order": "spins opposed in all of the Co–Co pairs at 3.82 Å, all at 5.80 Å and all at 7.87 Å", "energy_meV_per_magnetic_atom": -44}, {"order": "spins opposed in all of the Co–Co pairs at 3.82 Å, half at 5.80 Å and all at 7.87 Å", "energy_meV_per_magnetic_atom": -41}, {"order": "spins opposed in all of the Co–Co pairs at 3.82 Å, none at 5.80 Å and all at 7.87 Å", "energy_meV_per_magnetic_atom": -38}, {"order": "parallel spins on Co (0.4 μB on Co)", "energy_meV_per_magnetic_atom": 0}]}, "structure": {"cell": {"a": 5.795, "b": 3.827, "c": 7.89, "beta": 107.28}, "sites": [["Zr", "1a", 0, 0, 0], ["Zr", "1a", 0.3977, 0, 0.4569], ["Zr", "1b", 0.076, 0.5, 0.6509], ["Zr", "1b", 0.4723, 0.5, 0.1017], ["Co", "1a", 0.3394, 0, 0.8509], ["Ni", "1b", 0.1262, 0.5, 0.259], ["Bi", "1a", 0.8466, 0, 0.3424], ["Bi", "1b", 0.6257, 0.5, 0.7626]], "relaxed_in": "r²SCAN", "starting_structure": "a calculated one from the Open Quantum Materials Database"}, "ground_state": {"method": "r²SCAN", "program": "dft", "energy_above_hull_meV_per_atom": 85}, "notes_on_the_results": {"notes": ["By their coarse meshes of k-points, the list's energies can be several meV off.", "Spins are opposed in all of the Co–Co pairs at 3.83 Å. The spins form alternating (110) layers, 3.1 Å apart.", "This is the lowest state found from 13 collinear starts. The list's distances and energies, per Co, are from rougher runs with fewer k-points, on the structure relaxed from parallel spins. With the two compared states relaxed and with the full k-points, this state lies 54 meV per Co below the state whose large Co spins are parallel. The list leaves out further states, from −37 up."]}}